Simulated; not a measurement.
{"formula": "LaScMg6", "space_group": "P4/mmm", "property": "orbital make-up of the electronic states", "method": {"name": "r²SCAN, with Löwdin's projections of the states", "program": "our DFT code", "known_error": "In our tests on 61 crystals, our DFT code and VASP agreed within 0.05 eV on a centre and 1 point on a share nine times in ten, but another choice of orbitals often changes a share by 10 to 60% of itself, and typically moves a centre by 0.1 eV, or by 0.3 for an early metal's d and 0.7 for a metal's p."}, "notes": ["Our DFT code projects the states on free atoms' orbitals, made orthogonal by Löwdin's method, and our own script averages over energy, so counts and shares are approximate.", "A shell's centre is the mean energy of the middle 80% of its filled states, over all its element's atoms, and its marks are the means around their 10% and 90% points. Its count includes its share of the bonds, so a formally empty shell has one too.", "Energies are from the Fermi level, and states are counted down to −12 eV, or −17 for La 5d and Sc 3d. A shell may have gaps between its marks, so its centre is a mean and needn't be a level. Weight in a distant band can pull a mark far out, and the centre too.", "Densities of states are of both spins, and are converged to about 5%, except beside narrow peaks and in dips. Those at the Fermi level are averaged over about 0.1 eV, so beside a steep edge they take in its tail.", "The rest of the states lies in shells that aren't named, such as most elements' outer s, or in no orbital, as between the atoms. Most metals' empty p shells aren't projected on, so their neighbours' counts and shares take in part of that weight.", "The d shells of La and Sc are wide enough to take in part of the neighbours' states, so their weight in the filled states and at the Fermi level can be too high.", "The f shell of La is empty in the free atom, so its count is mixed in from other states, and its weight in the filled states and at the Fermi level depends much on the projection."], "caution": "The crystal's structure or ground state is in some doubt; see the notes after the results.", "values": {"filled_shells": {"La 5d": {"electrons_per_atom": 3.4, "centre_eV": -1.01, "lower_mark_eV": -2.8, "upper_mark_eV": -0.2}, "La 4f": {"electrons_per_atom": 0.1, "centre_eV": -0.64, "lower_mark_eV": -2.1, "upper_mark_eV": -0.1}, "Sc 3d": {"electrons_per_atom": 2.1, "centre_eV": -0.79, "lower_mark_eV": -2.5, "upper_mark_eV": -0.1}}, "states_at_the_fermi_level_per_eV_per_atom": 0.94, "mean_states_per_eV_per_atom_in_ranges_from_the_fermi_level": {"−1.5 to 0 eV": 0.68, "−0.3 to 0 eV": 1.02, "0 to 0.3 eV": 0.72, "0 to 1.5 eV": 0.66}, "shares_at_the_fermi_level_percent": {"Sc 3d": 31, "La 5d": 29, "La 4f": 1, "the rest": 39}, "states_at_the_fermi_level_per_eV_per_atom_of_its_element": {"La 5d": 2.18, "La 4f": 0.11, "Sc 3d": 2.33}}, "structure": {"cell": {"a": 4.931, "c": 8.395}, "sites": [["La", "1a", 0, 0, 0], ["Sc", "1b", 0, 0, 0.5], ["Mg", "1c", 0.5, 0.5, 0], ["Mg", "1d", 0.5, 0.5, 0.5], ["Mg", "4i", 0, 0.5, 0.2701]], "relaxed_in": "r²SCAN", "starting_structure": "a calculated one from the Alexandria database"}, "ground_state": {"method": "r²SCAN", "program": "our DFT code", "energy_above_hull_meV_per_atom": 75, "magnetic_order": "none"}, "notes_on_the_results": {"notes": ["Within 1.5 eV of the Fermi level the density of states, per eV and atom and averaged over about 0.1 eV, is highest (1.03) at −0.25 eV. Within 1.5 eV of the Fermi level it is lowest (0.43) at −1.20 eV.", "The remaining notes are on the crystal's structure and ground state.", "Another structure of this formula, one from OQMD in space group P4/mmm too but with its atoms arranged differently, lies 51 meV per atom below the crystal."]}, "run_times": {"this_property": ["Our DFT code, r²SCAN single point with density of states (8 atoms, 245 k-points, 1,352-point k-mesh for the density of states): 11 s on 16 vCPUs (AMD EPYC)."]}}